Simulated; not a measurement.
{"formula": "Cu3TaS4", "space_group": "P-43m", "property": "self-trapping of a carrier as a small polaron", "of": {"carrier": "electron"}, "method": {"name": "r²SCAN supercell at one k-point, searched from several distortions in PBEsol, with the carrier's self-interaction avoided by taking its energy from an orbital of the distorted, neutral cell and its forces from a run with a twentieth of it", "program": "VASP 6.6.1, with our DFT code for the permittivities", "known_error": "In 34 cases in oxides and halides, of which only three were free holes, it agreed with measurement on whether a carrier traps itself."}, "notes": ["A starting distortion around a single atom was calculated for Ta and Cu, and for no other element.", "The values leave out spin–orbit coupling.", "The remaining notes are on the crystal's structure and ground state.", "r²SCAN puts Cu's and Ag's filled d levels too high, so such a compound's gap is typically 0.6 to 1.1 eV too narrow, and can close."], "structure": {"cell": {"a": 5.493}, "sites": [["Cu", "3c", 0, 0.5, 0.5], ["Ta", "1b", 0.5, 0.5, 0.5], ["S", "4e", 0.2576, 0.2576, 0.2576]], "relaxed_in": "r²SCAN", "starting_structure": "a calculated one from the Materials Project"}, "values": {"trapping_energy_eV": 0.0}, "ground_state": {"method": "r²SCAN", "program": "our DFT code", "energy_above_hull_meV_per_atom": 0, "magnetic_order": "none"}, "notes_on_the_results": {"notes": ["The supercell has 48 atoms, and its images lie 9.5 Å apart. In that cell, at one mean-value k-point, away from Γ, VASP relaxed two starting distortions with PBEsol, in which none bound the electron, and then the likeliest of them with r²SCAN. In r²SCAN, at that k-point, the undistorted cell's lowest empty orbital is 52% on Ta, 29% on Cu and 19% on S, counting only what lies within spheres about the atoms, which would miss much of it if it is s-like.", "No self-trapped electron was found. From the likeliest starting structure it spread too far to count as localised in both functionals, even when the forces that it exerts on the atoms were artificially increased. So the trapping energy is given as 0. A large polaron, wider than the cell, isn't ruled out."]}, "run_times": {"this_property": ["Our DFT code, r²SCAN single point (8 atoms, 54 k-points): 5 s on 4 vCPUs (AMD EPYC 9R45).", "Our DFT code, r²SCAN DFPT Γ-point phonons, permittivity and Born charges with their ground state (8 atoms, 5×5×5 k-mesh, further k-points of its own for the field's response): 19 s on 16 vCPUs (AMD EPYC).", "pydefect, finite-size charge corrections: 3 s on 4 vCPUs (AMD EPYC)."]}}